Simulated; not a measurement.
{"material": "amorphous Al₀.₉B₀.₁O₁.₂₉N₀.₁₄ on GaN", "family": "amorphous insulators on GaN and silicon carbide", "design": {"channel": "GaN", "host": "Al", "guest": "B", "share": 0.1, "nitrogen": 0.1}, "what": "one periodic stack of amorphous Al₀.₉B₀.₁O₁.₂₉N₀.₁₄ and GaN(0001), with two interfaces", "formula": "Al50Ga120B5H18N129O78", "method": "Quenched from the melt with the learned potential PET-MAD, and partly relaxed in r²SCAN with the channel's inner planes held. The barriers use this stack's line-up, HSE06 edges for the channel, and dielectric-dependent PBE0 edges for the vibrating glass. The channel is two mirrored halves, whose backs are capped with hydrogen and face each other across a gap.", "check_against_measurements": {"summary": "Barriers for holes were compared with 18 photoemission values from three groups, mostly of simple oxides on GaN. A change of insulator within one group's values was 0.63 eV off, against 1.03 eV for predicting no change, but among the metal oxides alone it was hardly better than predicting no change. Barriers for electrons failed the same check (1.6 eV off, no better than no change), and oxynitrides, the interface's own dipole and the other properties are unchecked.", "properties": {"barrier for holes": {"bar": "missed, with an error in a change of 0.63 eV, where 0.5 was allowed and predicting no change gives 1.03", "least_change_taken_as_resolved": "0.65 eV"}}, "failed": {"barrier for electrons": "an error in a change of 1.63 eV, against a bar of 0.50 and 1.60 for predicting no change"}}, "known_limit": "Against 12 measured cases on GaN and SiC, ten of this method's conduction edges were within about 0.8 eV, as often high as low. MgO's was about 3 eV too low, and that of an oxide of Al and Ti 1.5 eV too high. So a change in the barrier for electrons between insulators was no better than predicting none.", "caveats": ["By our own rule, a cell is partly crystallised if its cations' strongest Bragg peak is over half a perfect crystal's. Glassy ones have 0.15 to 0.4 of it, and some lie between.", "The hybrid's gaps of these glasses can miss those of real films by about 2 eV either way. Silica's is 9.9 eV against a measured 8.9 (Afanas'ev and Stesmans, 2000), and MgO's barriers on GaN are 2.3 eV for holes and 0.1 for electrons, against a measured 1.2 and 2.8 (Supardan and colleagues, 2019)."], "against_photoemission": "This very pair wasn't compared. In the check's Al₂O₃ on GaN, the insulator's conduction edge over the channel's valence edge is 0.13 eV above the median of 3 series of measurements (whose values span 0.8 eV), and the barrier for holes is within 0.1 eV of the median of 2 series of measurements (whose values span 0.8 eV). Nitrogen moves the valence edge, and this design may miss by another amount.", "quench_ps": 13.8, "partly_crystallised": false, "strongest_bragg_peak_of_the_cations": 0.179, "barriers_ev": {"electrons": 2.366, "holes": 1.244}, "r2scan_gap_at_one_k_point_ev": 1.018, "largest_force_left_ev_angstrom": 0.046, "structure_from_learned_potential": {"lattice_angstrom": [[9.567, 5.524, 0.0], [-9.567, 5.524, 0.0], [0.0, 0.0, 45.256]], "sites_fractional": [["Ga", 0.0054, 0.502, 0.6192], ["Ga", 0.1685, 0.8314, 0.621], ["Ga", 0.0004, 0.0003, 0.6185], ["Ga", 0.1651, 0.3335, 0.6182], ["Ga", 0.3341, 0.6656, 0.6192], ["Ga", 0.3407, 0.1712, 0.6182], ["Ga", 0.5011, 0.5086, 0.6219], ["Ga", 0.6756, 0.8336, 0.6199], ["Ga", 0.5031, 0.9967, 0.6191], ["Ga", 0.6672, 0.3312, 0.6192], ["Ga", 0.8276, 0.6562, 0.6209], ["Ga", 0.8335, 0.1681, 0.6161], ["N", 0.1691, 0.6675, 0.6049], ["N", 0.335, 0.9999, 0.6065], ["N", 0.1706, 0.167, 0.6054], ["N", 0.3334, 0.4988, 0.606], ["N", 0.5056, 0.8304, 0.6059], ["N", 0.5044, 0.342, 0.6065], ["N", 0.668, 0.6652, 0.6052], ["N", 0.8355, 0.0014, 0.6046], ["N", 0.6636, 0.1645, 0.6043], ["N", 0.8361, 0.496, 0.6058], ["N", 0.9978, 0.8284, 0.6079], ["N", 0.0019, 0.3357, 0.6042], ["Ga", 0.167, 0.6667, 0.5623], ["Ga", 0.3333, 0.9995, 0.5628], ["Ga", 0.1672, 0.1668, 0.5622], ["Ga", 0.3341, 0.5001, 0.5626], ["Ga", 0.5012, 0.8328, 0.5627], ["Ga", 0.501, 0.3356, 0.5628], ["Ga", 0.6666, 0.6662, 0.5626], ["Ga", 0.8331, 0.9994, 0.5618], ["Ga", 0.6656, 0.1663, 0.5617], ["Ga", 0.8339, 0.4996, 0.5626], ["Ga", 0.9995, 0.8319, 0.5634], ["Ga", 0.0006, 0.3344, 0.5616], ["N", 0.0, 0.5, 0.5484], ["N", 0.1667, 0.8333, 0.5484], ["N", 0.0, 0.0, 0.5484], ["N", 0.1667, 0.3333, 0.5484], ["N", 0.3333, 0.6667, 0.5484], ["N", 0.3333, 0.1667, 0.5484], ["N", 0.5, 0.5, 0.5484], ["N", 0.6667, 0.8333, 0.5484], ["N", 0.5, 0.0, 0.5484], ["N", 0.6667, 0.3333, 0.5484], ["N", 0.8333, 0.6667, 0.5484], ["N", 0.8333, 0.1667, 0.5484], ["Ga", 0.0, 0.5, 0.5052], ["Ga", 0.1667, 0.8333, 0.5052], ["Ga", 0.0, 0.0, 0.5052], ["Ga", 0.1667, 0.3333, 0.5052], ["Ga", 0.3333, 0.6667, 0.5052], ["Ga", 0.3333, 0.1667, 0.5052], ["Ga", 0.5, 0.5, 0.5052], ["Ga", 0.6667, 0.8333, 0.5052], ["Ga", 0.5, 0.0, 0.5052], ["Ga", 0.6667, 0.3333, 0.5052], ["Ga", 0.8333, 0.6667, 0.5052], ["Ga", 0.8333, 0.1667, 0.5052], ["N", 0.1667, 0.6667, 0.4911], ["N", 0.3333, 1.0, 0.4911], ["N", 0.1667, 0.1667, 0.4911], ["N", 0.3333, 0.5, 0.4911], ["N", 0.5, 0.8333, 0.4911], ["N", 0.5, 0.3333, 0.4911], ["N", 0.6667, 0.6667, 0.4911], ["N", 0.8333, 1.0, 0.4911], ["N", 0.6667, 0.1667, 0.4911], ["N", 0.8333, 0.5, 0.4911], ["N", 0.0, 0.8333, 0.4911], ["N", 1.0, 0.3333, 0.4911], ["Ga", 0.1667, 0.6667, 0.4478], ["Ga", 0.3333, 1.0, 0.4478], ["Ga", 0.1667, 0.1667, 0.4478], ["Ga", 0.3333, 0.5, 0.4478], ["Ga", 0.5, 0.8333, 0.4478], ["Ga", 0.5, 0.3333, 0.4478], ["Ga", 0.6667, 0.6667, 0.4478], ["Ga", 0.8333, 1.0, 0.4478], ["Ga", 0.6667, 0.1667, 0.4478], ["Ga", 0.8333, 0.5, 0.4478], ["Ga", 0.0, 0.8333, 0.4478], ["Ga", 1.0, 0.3333, 0.4478], ["N", 0.0, 0.5, 0.4337], ["N", 0.1667, 0.8333, 0.4337], ["N", 0.0, 0.0, 0.4337], ["N", 0.1667, 0.3333, 0.4337], ["N", 0.3333, 0.6667, 0.4337], ["N", 0.3333, 0.1667, 0.4337], ["N", 0.5, 0.5, 0.4337], ["N", 0.6667, 0.8333, 0.4337], ["N", 0.5, 0.0, 0.4337], ["N", 0.6667, 0.3333, 0.4337], ["N", 0.8333, 0.6667, 0.4337], ["N", 0.8333, 0.1667, 0.4337], ["Ga", 0.0, 0.5, 0.3904], ["Ga", 0.1667, 0.8333, 0.3904], ["Ga", 0.0, 0.0, 0.3904], ["Ga", 0.1667, 0.3333, 0.3904], ["Ga", 0.3333, 0.6667, 0.3904], ["Ga", 0.3333, 0.1667, 0.3904], ["Ga", 0.5, 0.5, 0.3904], ["Ga", 0.6667, 0.8333, 0.3904], ["Ga", 0.5, 0.0, 0.3904], ["Ga", 0.6667, 0.3333, 0.3904], ["Ga", 0.8333, 0.6667, 0.3904], ["Ga", 0.8333, 0.1667, 0.3904], ["N", 0.1667, 0.6667, 0.3763], ["N", 0.3333, 1.0, 0.3763], ["N", 0.1667, 0.1667, 0.3763], ["N", 0.3333, 0.5, 0.3763], ["N", 0.5, 0.8333, 0.3763], ["N", 0.5, 0.3333, 0.3763], ["N", 0.6667, 0.6667, 0.3763], ["N", 0.8333, 1.0, 0.3763], ["N", 0.6667, 0.1667, 0.3763], ["N", 0.8333, 0.5, 0.3763], ["N", 0.0, 0.8333, 0.3763], ["N", 1.0, 0.3333, 0.3763], ["H", 0.3333, 1.0, 0.3537], ["H", 0.1667, 0.1667, 0.3537], ["H", 0.3333, 0.5, 0.3537], ["H", 0.5, 0.8333, 0.3537], ["H", 0.6667, 0.6667, 0.3537], ["H", 0.6667, 0.1667, 0.3537], ["H", 0.8333, 0.5, 0.3537], ["H", 0.0, 0.8333, 0.3537], ["H", 1.0, 0.3333, 0.3537], ["Ga", 0.994, 0.4941, 0.9995], ["Ga", 0.1711, 0.8384, 0.0006], ["Ga", 0.004, 0.9998, 0.0024], ["Ga", 0.1641, 0.3259, 0.0025], ["Ga", 0.3317, 0.6634, 0.995], ["Ga", 0.3324, 0.1662, 0.9993], ["Ga", 0.4994, 0.5003, 0.0015], ["Ga", 0.6509, 0.8247, 0.999], ["Ga", 0.4982, 0.0026, 0.9991], ["Ga", 0.6643, 0.3355, 0.0027], ["Ga", 0.8401, 0.6678, 0.0004], ["Ga", 0.8305, 0.1583, 0.9989], ["N", 0.1651, 0.6637, 0.0112], ["N", 0.3353, 0.0025, 0.0148], ["N", 0.1686, 0.1643, 0.0166], ["N", 0.332, 0.5025, 0.0135], ["N", 0.4888, 0.8326, 0.0142], ["N", 0.4976, 0.3334, 0.0154], ["N", 0.6693, 0.6665, 0.0131], ["N", 0.8267, 0.9907, 0.0131], ["N", 0.6684, 0.1673, 0.0131], ["N", 0.8333, 0.4986, 0.0153], ["N", 0.0032, 0.8335, 0.0152], ["N", 0.9951, 0.327, 0.0135], ["Ga", 0.1676, 0.6664, 0.0561], ["Ga", 0.334, 0.0008, 0.0574], ["Ga", 0.1678, 0.1663, 0.0585], ["Ga", 0.3334, 0.5017, 0.057], ["Ga", 0.4976, 0.8329, 0.057], ["Ga", 0.4988, 0.3328, 0.0579], ["Ga", 0.6676, 0.6671, 0.0569], ["Ga", 0.832, 0.9984, 0.0569], ["Ga", 0.6669, 0.1661, 0.0571], ["Ga", 0.8338, 0.5002, 0.0579], ["Ga", 0.0008, 0.8334, 0.0579], ["Ga", 0.9988, 0.3323, 0.0571], ["N", 0.0, 0.5, 0.0715], ["N", 0.1667, 0.8333, 0.0715], ["N", 0.0, 0.0, 0.0715], ["N", 0.1667, 0.3333, 0.0715], ["N", 0.3333, 0.6667, 0.0715], ["N", 0.3333, 0.1667, 0.0715], ["N", 0.5, 0.5, 0.0715], ["N", 0.6667, 0.8333, 0.0715], ["N", 0.5, 0.0, 0.0715], ["N", 0.6667, 0.3333, 0.0715], ["N", 0.8333, 0.6667, 0.0715], ["N", 0.8333, 0.1667, 0.0715], ["Ga", 0.0, 0.5, 0.1148], ["Ga", 0.1667, 0.8333, 0.1148], ["Ga", 0.0, 0.0, 0.1148], ["Ga", 0.1667, 0.3333, 0.1148], ["Ga", 0.3333, 0.6667, 0.1148], ["Ga", 0.3333, 0.1667, 0.1148], ["Ga", 0.5, 0.5, 0.1148], ["Ga", 0.6667, 0.8333, 0.1148], ["Ga", 0.5, 0.0, 0.1148], ["Ga", 0.6667, 0.3333, 0.1148], ["Ga", 0.8333, 0.6667, 0.1148], ["Ga", 0.8333, 0.1667, 0.1148], ["N", 0.1667, 0.6667, 0.1289], ["N", 0.3333, 1.0, 0.1289], ["N", 0.1667, 0.1667, 0.1289], ["N", 0.3333, 0.5, 0.1289], ["N", 0.5, 0.8333, 0.1289], ["N", 0.5, 0.3333, 0.1289], ["N", 0.6667, 0.6667, 0.1289], ["N", 0.8333, 1.0, 0.1289], ["N", 0.6667, 0.1667, 0.1289], ["N", 0.8333, 0.5, 0.1289], ["N", 0.0, 0.8333, 0.1289], ["N", 1.0, 0.3333, 0.1289], ["Ga", 0.1667, 0.6667, 0.1722], ["Ga", 0.3333, 1.0, 0.1722], ["Ga", 0.1667, 0.1667, 0.1722], ["Ga", 0.3333, 0.5, 0.1722], ["Ga", 0.5, 0.8333, 0.1722], ["Ga", 0.5, 0.3333, 0.1722], ["Ga", 0.6667, 0.6667, 0.1722], ["Ga", 0.8333, 1.0, 0.1722], ["Ga", 0.6667, 0.1667, 0.1722], ["Ga", 0.8333, 0.5, 0.1722], ["Ga", 0.0, 0.8333, 0.1722], ["Ga", 1.0, 0.3333, 0.1722], ["N", 0.0, 0.5, 0.1863], ["N", 0.1667, 0.8333, 0.1863], ["N", 0.0, 0.0, 0.1863], ["N", 0.1667, 0.3333, 0.1863], ["N", 0.3333, 0.6667, 0.1863], ["N", 0.3333, 0.1667, 0.1863], ["N", 0.5, 0.5, 0.1863], ["N", 0.6667, 0.8333, 0.1863], ["N", 0.5, 0.0, 0.1863], ["N", 0.6667, 0.3333, 0.1863], ["N", 0.8333, 0.6667, 0.1863], ["N", 0.8333, 0.1667, 0.1863], ["Ga", 0.0, 0.5, 0.2296], ["Ga", 0.1667, 0.8333, 0.2296], ["Ga", 0.0, 0.0, 0.2296], ["Ga", 0.1667, 0.3333, 0.2296], ["Ga", 0.3333, 0.6667, 0.2296], ["Ga", 0.3333, 0.1667, 0.2296], ["Ga", 0.5, 0.5, 0.2296], ["Ga", 0.6667, 0.8333, 0.2296], ["Ga", 0.5, 0.0, 0.2296], ["Ga", 0.6667, 0.3333, 0.2296], ["Ga", 0.8333, 0.6667, 0.2296], ["Ga", 0.8333, 0.1667, 0.2296], ["N", 0.1667, 0.6667, 0.2437], ["N", 0.3333, 1.0, 0.2437], ["N", 0.1667, 0.1667, 0.2437], ["N", 0.3333, 0.5, 0.2437], ["N", 0.5, 0.8333, 0.2437], ["N", 0.5, 0.3333, 0.2437], ["N", 0.6667, 0.6667, 0.2437], ["N", 0.8333, 1.0, 0.2437], ["N", 0.6667, 0.1667, 0.2437], ["N", 0.8333, 0.5, 0.2437], ["N", 0.0, 0.8333, 0.2437], ["N", 1.0, 0.3333, 0.2437], ["H", 0.3333, 1.0, 0.2662], ["H", 0.1667, 0.1667, 0.2662], ["H", 0.3333, 0.5, 0.2662], ["H", 0.5, 0.8333, 0.2662], ["H", 0.6667, 0.6667, 0.2662], ["H", 0.6667, 0.1667, 0.2662], ["H", 0.8333, 0.5, 0.2662], ["H", 0.0, 0.8333, 0.2662], ["H", 1.0, 0.3333, 0.2662], ["Al", 0.496, 0.3414, 0.9466], ["O", 0.1057, 0.4756, 0.8211], ["O", 0.6122, 0.9666, 0.9118], ["O", 0.5923, 0.6846, 0.9027], ["O", 0.1978, 0.1834, 0.7086], ["Al", 0.5536, 0.7151, 0.8664], ["N", 0.8648, 0.7683, 0.7563], ["O", 0.9142, 0.5855, 0.7049], ["N", 0.0802, 0.6593, 0.9148], ["O", 0.5243, 0.5314, 0.7626], ["B", 0.4816, 0.2331, 0.8932], ["Al", 0.7321, 0.0312, 0.7755], ["Al", 0.8416, 0.1923, 0.7278], ["O", 0.6784, 0.1266, 0.7526], ["O", 0.6798, 0.153, 0.8656], ["O", 0.8319, 0.1883, 0.6561], ["O", 0.6009, 0.4091, 0.7043], ["O", 0.4516, 0.7966, 0.8625], ["Al", 0.7897, 0.7279, 0.9036], ["O", 0.8463, 0.6966, 0.8677], ["Al", 0.3871, 0.3843, 0.8785], ["O", 0.0792, 0.8142, 0.7747], ["O", 0.4073, 0.9972, 0.8522], ["O", 0.5243, 0.3561, 0.9076], ["O", 0.7342, 0.4808, 0.7668], ["O", 0.3307, 0.6703, 0.6597], ["O", 0.1866, 0.3246, 0.7599], ["Al", 0.8091, 0.4547, 0.9399], ["O", 0.0171, 0.0392, 0.6587], ["O", 0.4204, 0.2359, 0.8664], ["Al", 0.3372, 0.7738, 0.7379], ["Al", 0.9062, 0.6306, 0.7754], ["O", 0.2541, 0.0416, 0.813], ["O", 0.4747, 0.4809, 0.9601], ["Al", 0.932, 0.4872, 0.8216], ["N", 0.3366, 0.489, 0.7175], ["B", 0.8359, 0.7873, 0.725], ["O", 0.2556, 0.775, 0.8097], ["O", 0.5143, 0.3479, 0.8145], ["B", 0.0075, 0.8789, 0.7649], ["O", 0.8039, 0.5662, 0.9119], ["Al", 0.6805, 0.6603, 0.6776], ["O", 0.4893, 0.1247, 0.906], ["N", 0.3721, 0.9345, 0.7567], ["O", 0.6572, 0.3692, 0.9618], ["Al", 0.867, 0.9647, 0.6829], ["Al", 0.3167, 0.8168, 0.8459], ["B", 0.1995, 0.7601, 0.8975], ["Al", 0.6297, 0.3204, 0.7905], ["O", 0.2149, 0.7335, 0.7088], ["O", 0.0158, 0.2966, 0.7111], ["O", 0.1838, 0.8076, 0.6608], ["Al", 0.1051, 0.2774, 0.8904], ["O", 0.0303, 0.1312, 0.9145], ["Al", 0.5062, 0.9903, 0.8836], ["O", 0.8885, 0.6338, 0.8157], ["O", 0.0303, 0.024, 0.9624], ["Al", 0.1874, 0.3719, 0.8235], ["O", 0.5061, 0.0393, 0.9582], ["O", 0.1945, 0.8714, 0.9596], ["Al", 0.5069, 0.5038, 0.8154], ["N", 0.2821, 0.3525, 0.9119], ["Al", 0.258, 0.9137, 0.7867], ["O", 0.1002, 0.1911, 0.8119], ["Al", 0.4039, 0.6126, 0.6888], ["Al", 0.3412, 0.0159, 0.9377], ["O", 0.5109, 0.9805, 0.6597], ["Al", 0.0625, 0.1638, 0.7735], ["B", 0.1039, 0.9723, 0.8949], ["O", 0.7455, 0.0498, 0.8144], ["O", 0.7922, 0.2921, 0.7014], ["O", 0.7922, 0.8641, 0.9284], ["O", 0.9024, 0.1401, 0.7612], ["Al", 0.3571, 0.8269, 0.6794], ["O", 0.1719, 0.3057, 0.9628], ["Al", 0.4202, 0.1494, 0.8318], ["Al", 0.6683, 0.1194, 0.6816], ["O", 0.7417, 0.8285, 0.6584], ["O", 0.9256, 0.9292, 0.8224], ["O", 0.3438, 0.2005, 0.6598], ["Al", 0.1837, 0.3231, 0.7206], ["Al", 0.176, 0.6065, 0.7925], ["O", 0.5174, 0.2576, 0.7569], ["Al", 0.0377, 0.7691, 0.9399], ["O", 0.3239, 0.8683, 0.9074], ["N", 0.4635, 0.7904, 0.7081], ["Al", 0.3429, 0.4987, 0.7593], ["N", 0.7595, 0.0281, 0.7033], ["Al", 0.8378, 0.0134, 0.8435], ["O", 0.9003, 0.4554, 0.8621], ["Al", 0.9371, 0.6087, 0.883], ["Al", 0.6885, 0.1648, 0.8273], ["Al", 0.0945, 0.5138, 0.932], ["O", 0.9983, 0.8489, 0.9087], ["O", 0.0128, 0.496, 0.6613], ["O", 0.927, 0.1777, 0.8648], ["O", 0.7234, 0.8411, 0.8557], ["Al", 0.1775, 0.1798, 0.6719], ["O", 0.8925, 0.6637, 0.962], ["Al", 0.7721, 0.4427, 0.6881], ["Al", 0.4929, 0.2473, 0.6838], ["O", 0.3429, 0.4793, 0.8027], ["Al", 0.614, 0.8172, 0.9282], ["O", 0.2231, 0.3328, 0.8583], ["O", 0.8012, 0.1038, 0.9572], ["O", 0.1641, 0.7383, 0.8676], ["O", 0.7816, 0.3312, 0.8105], ["Al", 0.638, 0.8571, 0.721], ["N", 0.3463, 0.1756, 0.9577], ["O", 0.0365, 0.3855, 0.9029], ["O", 0.5525, 0.7711, 0.9636], ["O", 0.4922, 0.5372, 0.8545], ["O", 0.1383, 0.3162, 0.6592], ["O", 0.644, 0.2984, 0.6598], ["Al", 0.8568, 0.2895, 0.883], ["O", 0.5077, 0.567, 0.6625], ["O", 0.2932, 0.6325, 0.7639], ["N", 0.6881, 0.7141, 0.7169], ["Al", 0.9823, 0.3279, 0.6747], ["O", 0.2172, 0.0474, 0.9131], ["O", 0.2576, 0.5773, 0.9525], ["O", 0.0043, 0.5467, 0.7817], ["Al", 0.0696, 0.6591, 0.6859], ["Al", 0.1063, 0.0438, 0.8289], ["O", 0.9575, 0.4581, 0.9586], ["O", 0.1014, 0.0105, 0.8667], ["O", 0.771, 0.5867, 0.6594], ["Al", 0.9046, 0.034, 0.9405], ["Al", 0.3125, 0.4531, 0.9451], ["O", 0.9323, 0.884, 0.7069], ["Al", 0.8194, 0.7427, 0.832], ["O", 0.6552, 0.8579, 0.7619], ["O", 0.0685, 0.0163, 0.7649], ["Al", 0.1877, 0.1722, 0.9388], ["Al", 0.6642, 0.1167, 0.9361], ["O", 0.7691, 0.2867, 0.9184], ["O", 0.5128, 0.1207, 0.7038], ["Al", 0.5068, 0.1006, 0.7434], ["Al", 0.5874, 0.4305, 0.7429], ["O", 0.665, 0.6693, 0.8075], ["Al", 0.6763, 0.7071, 0.7679], ["O", 0.5421, 0.1402, 0.8073]]}, "structure_after_r2scan": {"lattice_angstrom": [[9.567, 5.524, 0.0], [-9.567, 5.524, 0.0], [0.0, 0.0, 45.256]], "sites_fractional": [["Ga", 0.0036, 0.5017, 0.6196], ["Ga", 0.1666, 0.8307, 0.6212], ["Ga", 0.9985, 0.9997, 0.6187], ["Ga", 0.1624, 0.3333, 0.6188], ["Ga", 0.3325, 0.665, 0.6197], ["Ga", 0.3384, 0.171, 0.6189], ["Ga", 0.4993, 0.5085, 0.6223], ["Ga", 0.6739, 0.8331, 0.6202], ["Ga", 0.5013, 0.9963, 0.6196], ["Ga", 0.6649, 0.3307, 0.6194], ["Ga", 0.8256, 0.6557, 0.6212], ["Ga", 0.8314, 0.1678, 0.6164], ["N", 0.1677, 0.6669, 0.6051], ["N", 0.3333, 0.0001, 0.6068], ["N", 0.1689, 0.1671, 0.6056], ["N", 0.3314, 0.498, 0.6062], ["N", 0.5039, 0.8301, 0.6061], ["N", 0.5021, 0.3413, 0.6067], ["N", 0.6665, 0.6648, 0.6053], ["N", 0.834, 0.0011, 0.6047], ["N", 0.6616, 0.1642, 0.6044], ["N", 0.8342, 0.4957, 0.6059], ["N", 0.9961, 0.8281, 0.6079], ["N", 0.9999, 0.3355, 0.6044], ["Ga", 0.1668, 0.6666, 0.5625], ["Ga", 0.3332, 0.9997, 0.5631], ["Ga", 0.1672, 0.167, 0.5625], ["Ga", 0.3338, 0.5, 0.5629], ["Ga", 0.501, 0.8328, 0.5629], ["Ga", 0.5007, 0.3356, 0.5631], ["Ga", 0.6664, 0.6661, 0.5628], ["Ga", 0.8329, 0.9995, 0.562], ["Ga", 0.6654, 0.1663, 0.562], ["Ga", 0.8337, 0.4996, 0.5628], ["Ga", 0.9993, 0.8318, 0.5635], ["Ga", 0.0005, 0.3345, 0.5619], ["N", 0.0, 0.5, 0.5484], ["N", 0.1667, 0.8333, 0.5484], ["N", 0.0, 0.0, 0.5484], ["N", 0.1667, 0.3333, 0.5484], ["N", 0.3333, 0.6667, 0.5484], ["N", 0.3333, 0.1667, 0.5484], ["N", 0.5, 0.5, 0.5484], ["N", 0.6667, 0.8333, 0.5484], ["N", 0.5, 0.0, 0.5484], ["N", 0.6667, 0.3333, 0.5484], ["N", 0.8333, 0.6667, 0.5484], ["N", 0.8333, 0.1667, 0.5484], ["Ga", 0.0, 0.5, 0.5052], ["Ga", 0.1667, 0.8333, 0.5052], ["Ga", 0.0, 0.0, 0.5052], ["Ga", 0.1667, 0.3333, 0.5052], ["Ga", 0.3333, 0.6667, 0.5052], ["Ga", 0.3333, 0.1667, 0.5052], ["Ga", 0.5, 0.5, 0.5052], ["Ga", 0.6667, 0.8333, 0.5052], ["Ga", 0.5, 0.0, 0.5052], ["Ga", 0.6667, 0.3333, 0.5052], ["Ga", 0.8333, 0.6667, 0.5052], ["Ga", 0.8333, 0.1667, 0.5052], ["N", 0.1667, 0.6667, 0.4911], ["N", 0.3333, 1.0, 0.4911], ["N", 0.1667, 0.1667, 0.4911], ["N", 0.3333, 0.5, 0.4911], ["N", 0.5, 0.8333, 0.4911], ["N", 0.5, 0.3333, 0.4911], ["N", 0.6667, 0.6667, 0.4911], ["N", 0.8333, 1.0, 0.4911], ["N", 0.6667, 0.1667, 0.4911], ["N", 0.8333, 0.5, 0.4911], ["N", 0.0, 0.8333, 0.4911], ["N", 1.0, 0.3333, 0.4911], ["Ga", 0.1667, 0.6667, 0.4478], ["Ga", 0.3333, 1.0, 0.4478], ["Ga", 0.1667, 0.1667, 0.4478], ["Ga", 0.3333, 0.5, 0.4478], ["Ga", 0.5, 0.8333, 0.4478], ["Ga", 0.5, 0.3333, 0.4478], ["Ga", 0.6667, 0.6667, 0.4478], ["Ga", 0.8333, 1.0, 0.4478], ["Ga", 0.6667, 0.1667, 0.4478], ["Ga", 0.8333, 0.5, 0.4478], ["Ga", 0.0, 0.8333, 0.4478], ["Ga", 1.0, 0.3333, 0.4478], ["N", 0.0, 0.5, 0.4337], ["N", 0.1667, 0.8333, 0.4337], ["N", 0.0, 0.0, 0.4337], ["N", 0.1667, 0.3333, 0.4337], ["N", 0.3333, 0.6667, 0.4337], ["N", 0.3333, 0.1667, 0.4337], ["N", 0.5, 0.5, 0.4337], ["N", 0.6667, 0.8333, 0.4337], ["N", 0.5, 0.0, 0.4337], ["N", 0.6667, 0.3333, 0.4337], ["N", 0.8333, 0.6667, 0.4337], ["N", 0.8333, 0.1667, 0.4337], ["Ga", 0.0, 0.5, 0.3904], ["Ga", 0.1667, 0.8333, 0.3904], ["Ga", 0.0, 0.0, 0.3904], ["Ga", 0.1667, 0.3333, 0.3904], ["Ga", 0.3333, 0.6667, 0.3904], ["Ga", 0.3333, 0.1667, 0.3904], ["Ga", 0.5, 0.5, 0.3904], ["Ga", 0.6667, 0.8333, 0.3904], ["Ga", 0.5, 0.0, 0.3904], ["Ga", 0.6667, 0.3333, 0.3904], ["Ga", 0.8333, 0.6667, 0.3904], ["Ga", 0.8333, 0.1667, 0.3904], ["N", 0.1667, 0.6667, 0.3763], ["N", 0.3333, 1.0, 0.3763], ["N", 0.1667, 0.1667, 0.3763], ["N", 0.3333, 0.5, 0.3763], ["N", 0.5, 0.8333, 0.3763], ["N", 0.5, 0.3333, 0.3763], ["N", 0.6667, 0.6667, 0.3763], ["N", 0.8333, 1.0, 0.3763], ["N", 0.6667, 0.1667, 0.3763], ["N", 0.8333, 0.5, 0.3763], ["N", 0.0, 0.8333, 0.3763], ["N", 1.0, 0.3333, 0.3763], ["H", 0.3333, 1.0, 0.3537], ["H", 0.1667, 0.1667, 0.3537], ["H", 0.3333, 0.5, 0.3537], ["H", 0.5, 0.8333, 0.3537], ["H", 0.6667, 0.6667, 0.3537], ["H", 0.6667, 0.1667, 0.3537], ["H", 0.8333, 0.5, 0.3537], ["H", 0.0, 0.8333, 0.3537], ["H", 1.0, 0.3333, 0.3537], ["Ga", 0.9947, 0.4964, 0.9995], ["Ga", 0.1721, 0.841, 0.0005], ["Ga", 0.0051, 0.0025, 0.0024], ["Ga", 0.1661, 0.3285, 0.0026], ["Ga", 0.3314, 0.6649, 0.9956], ["Ga", 0.334, 0.1686, 0.9993], ["Ga", 0.5008, 0.5029, 0.0016], ["Ga", 0.6529, 0.8273, 0.999], ["Ga", 0.4996, 0.0046, 0.9989], ["Ga", 0.6658, 0.3381, 0.0026], ["Ga", 0.8416, 0.6707, 0.0007], ["Ga", 0.8317, 0.1606, 0.9988], ["N", 0.1653, 0.6658, 0.0115], ["N", 0.3369, 0.0046, 0.0148], ["N", 0.1701, 0.1667, 0.0166], ["N", 0.3333, 0.5046, 0.0139], ["N", 0.49, 0.8342, 0.0141], ["N", 0.4993, 0.3359, 0.0155], ["N", 0.6706, 0.6689, 0.0133], ["N", 0.828, 0.9934, 0.0132], ["N", 0.6698, 0.1696, 0.0131], ["N", 0.8344, 0.5008, 0.0154], ["N", 0.005, 0.8367, 0.0154], ["N", 0.9966, 0.3295, 0.0134], ["Ga", 0.1674, 0.6667, 0.0561], ["Ga", 0.3342, 0.001, 0.0573], ["Ga", 0.1679, 0.1665, 0.0584], ["Ga", 0.3336, 0.5018, 0.0571], ["Ga", 0.4976, 0.8332, 0.0568], ["Ga", 0.499, 0.3331, 0.0579], ["Ga", 0.6678, 0.6674, 0.0569], ["Ga", 0.8321, 0.9987, 0.0568], ["Ga", 0.667, 0.1664, 0.0569], ["Ga", 0.8338, 0.5004, 0.0578], ["Ga", 0.001, 0.8338, 0.0578], ["Ga", 0.9989, 0.3325, 0.057], ["N", 0.0, 0.5, 0.0715], ["N", 0.1667, 0.8333, 0.0715], ["N", 0.0, 0.0, 0.0715], ["N", 0.1667, 0.3333, 0.0715], ["N", 0.3333, 0.6667, 0.0715], ["N", 0.3333, 0.1667, 0.0715], ["N", 0.5, 0.5, 0.0715], ["N", 0.6667, 0.8333, 0.0715], ["N", 0.5, 0.0, 0.0715], ["N", 0.6667, 0.3333, 0.0715], ["N", 0.8333, 0.6667, 0.0715], ["N", 0.8333, 0.1667, 0.0715], ["Ga", 0.0, 0.5, 0.1148], ["Ga", 0.1667, 0.8333, 0.1148], ["Ga", 0.0, 0.0, 0.1148], ["Ga", 0.1667, 0.3333, 0.1148], ["Ga", 0.3333, 0.6667, 0.1148], ["Ga", 0.3333, 0.1667, 0.1148], ["Ga", 0.5, 0.5, 0.1148], ["Ga", 0.6667, 0.8333, 0.1148], ["Ga", 0.5, 0.0, 0.1148], ["Ga", 0.6667, 0.3333, 0.1148], ["Ga", 0.8333, 0.6667, 0.1148], ["Ga", 0.8333, 0.1667, 0.1148], ["N", 0.1667, 0.6667, 0.1289], ["N", 0.3333, 1.0, 0.1289], ["N", 0.1667, 0.1667, 0.1289], ["N", 0.3333, 0.5, 0.1289], ["N", 0.5, 0.8333, 0.1289], ["N", 0.5, 0.3333, 0.1289], ["N", 0.6667, 0.6667, 0.1289], ["N", 0.8333, 1.0, 0.1289], ["N", 0.6667, 0.1667, 0.1289], ["N", 0.8333, 0.5, 0.1289], ["N", 0.0, 0.8333, 0.1289], ["N", 1.0, 0.3333, 0.1289], ["Ga", 0.1667, 0.6667, 0.1722], ["Ga", 0.3333, 1.0, 0.1722], ["Ga", 0.1667, 0.1667, 0.1722], ["Ga", 0.3333, 0.5, 0.1722], ["Ga", 0.5, 0.8333, 0.1722], ["Ga", 0.5, 0.3333, 0.1722], ["Ga", 0.6667, 0.6667, 0.1722], ["Ga", 0.8333, 1.0, 0.1722], ["Ga", 0.6667, 0.1667, 0.1722], ["Ga", 0.8333, 0.5, 0.1722], ["Ga", 0.0, 0.8333, 0.1722], ["Ga", 1.0, 0.3333, 0.1722], ["N", 0.0, 0.5, 0.1863], ["N", 0.1667, 0.8333, 0.1863], ["N", 0.0, 0.0, 0.1863], ["N", 0.1667, 0.3333, 0.1863], ["N", 0.3333, 0.6667, 0.1863], ["N", 0.3333, 0.1667, 0.1863], ["N", 0.5, 0.5, 0.1863], ["N", 0.6667, 0.8333, 0.1863], ["N", 0.5, 0.0, 0.1863], ["N", 0.6667, 0.3333, 0.1863], ["N", 0.8333, 0.6667, 0.1863], ["N", 0.8333, 0.1667, 0.1863], ["Ga", 0.0, 0.5, 0.2296], ["Ga", 0.1667, 0.8333, 0.2296], ["Ga", 0.0, 0.0, 0.2296], ["Ga", 0.1667, 0.3333, 0.2296], ["Ga", 0.3333, 0.6667, 0.2296], ["Ga", 0.3333, 0.1667, 0.2296], ["Ga", 0.5, 0.5, 0.2296], ["Ga", 0.6667, 0.8333, 0.2296], ["Ga", 0.5, 0.0, 0.2296], ["Ga", 0.6667, 0.3333, 0.2296], ["Ga", 0.8333, 0.6667, 0.2296], ["Ga", 0.8333, 0.1667, 0.2296], ["N", 0.1667, 0.6667, 0.2437], ["N", 0.3333, 1.0, 0.2437], ["N", 0.1667, 0.1667, 0.2437], ["N", 0.3333, 0.5, 0.2437], ["N", 0.5, 0.8333, 0.2437], ["N", 0.5, 0.3333, 0.2437], ["N", 0.6667, 0.6667, 0.2437], ["N", 0.8333, 1.0, 0.2437], ["N", 0.6667, 0.1667, 0.2437], ["N", 0.8333, 0.5, 0.2437], ["N", 0.0, 0.8333, 0.2437], ["N", 1.0, 0.3333, 0.2437], ["H", 0.3333, 1.0, 0.2662], ["H", 0.1667, 0.1667, 0.2662], ["H", 0.3333, 0.5, 0.2662], ["H", 0.5, 0.8333, 0.2662], ["H", 0.6667, 0.6667, 0.2662], ["H", 0.6667, 0.1667, 0.2662], ["H", 0.8333, 0.5, 0.2662], ["H", 0.0, 0.8333, 0.2662], ["H", 1.0, 0.3333, 0.2662], ["Al", 0.4985, 0.3463, 0.9464], ["O", 0.1058, 0.4781, 0.8214], ["O", 0.6143, 0.972, 0.9117], ["O", 0.5942, 0.6889, 0.9028], ["O", 0.1837, 0.1806, 0.7093], ["Al", 0.5548, 0.7198, 0.8664], ["N", 0.8646, 0.7725, 0.7566], ["O", 0.9108, 0.5865, 0.7055], ["N", 0.0838, 0.6642, 0.9154], ["O", 0.524, 0.5341, 0.7633], ["B", 0.485, 0.2387, 0.8932], ["Al", 0.7307, 0.0332, 0.7759], ["Al", 0.8403, 0.1927, 0.7284], ["O", 0.6781, 0.1296, 0.7528], ["O", 0.6812, 0.1582, 0.8659], ["O", 0.8269, 0.1886, 0.6561], ["O", 0.5993, 0.4095, 0.7048], ["O", 0.4503, 0.7994, 0.8631], ["Al", 0.7929, 0.734, 0.903], ["O", 0.8484, 0.7018, 0.8675], ["Al", 0.3906, 0.3904, 0.8784], ["O", 0.0783, 0.8166, 0.7751], ["O", 0.4073, 0.0009, 0.8526], ["O", 0.5288, 0.3619, 0.9076], ["O", 0.7335, 0.4832, 0.767], ["O", 0.3278, 0.6693, 0.66], ["O", 0.1844, 0.328, 0.7604], ["Al", 0.8097, 0.4567, 0.9393], ["O", 0.0147, 0.0394, 0.6588], ["O", 0.423, 0.241, 0.8665], ["Al", 0.3359, 0.7758, 0.7381], ["Al", 0.9058, 0.6331, 0.7754], ["O", 0.2542, 0.0443, 0.8132], ["O", 0.4761, 0.484, 0.9605], ["Al", 0.9323, 0.4913, 0.8216], ["N", 0.3376, 0.4891, 0.7181], ["B", 0.8353, 0.7881, 0.7252], ["O", 0.2548, 0.7775, 0.8101], ["O", 0.5154, 0.3522, 0.8147], ["B", 0.0076, 0.8819, 0.7651], ["O", 0.8098, 0.5739, 0.9122], ["Al", 0.6784, 0.6617, 0.6779], ["O", 0.4913, 0.1294, 0.9062], ["N", 0.371, 0.9362, 0.7569], ["O", 0.6595, 0.3738, 0.9619], ["Al", 0.8653, 0.9651, 0.6831], ["Al", 0.3165, 0.8205, 0.8461], ["B", 0.2015, 0.765, 0.8979], ["Al", 0.6299, 0.3234, 0.7907], ["O", 0.2117, 0.7331, 0.7091], ["O", 0.014, 0.3026, 0.7121], ["O", 0.1801, 0.8064, 0.661], ["Al", 0.108, 0.2839, 0.8904], ["O", 0.0348, 0.1389, 0.9148], ["Al", 0.5075, 0.9948, 0.8836], ["O", 0.888, 0.6367, 0.8157], ["O", 0.0317, 0.0296, 0.9626], ["Al", 0.1879, 0.3753, 0.8236], ["O", 0.5084, 0.0441, 0.9583], ["O", 0.1954, 0.8764, 0.9597], ["Al", 0.508, 0.508, 0.8152], ["N", 0.2861, 0.358, 0.9119], ["Al", 0.2574, 0.916, 0.7869], ["O", 0.1004, 0.194, 0.8122], ["Al", 0.4009, 0.6119, 0.6894], ["Al", 0.3427, 0.0198, 0.9373], ["O", 0.5069, 0.9805, 0.6601], ["Al", 0.0623, 0.1661, 0.7738], ["B", 0.1065, 0.9777, 0.895], ["O", 0.7464, 0.0537, 0.8147], ["O", 0.7928, 0.2939, 0.701], ["O", 0.7971, 0.8721, 0.9273], ["O", 0.901, 0.1402, 0.7616], ["Al", 0.3536, 0.8253, 0.6797], ["O", 0.1771, 0.3109, 0.9631], ["Al", 0.4206, 0.1527, 0.832], ["Al", 0.6652, 0.1185, 0.682], ["O", 0.7391, 0.8294, 0.6586], ["O", 0.9264, 0.9324, 0.8227], ["O", 0.3404, 0.2015, 0.6607], ["Al", 0.1817, 0.3271, 0.721], ["Al", 0.1765, 0.6087, 0.7928], ["O", 0.5157, 0.2593, 0.7573], ["Al", 0.0383, 0.7728, 0.94], ["O", 0.326, 0.8739, 0.9078], ["N", 0.4614, 0.791, 0.7082], ["Al", 0.3424, 0.501, 0.7596], ["N", 0.7585, 0.029, 0.7036], ["Al", 0.8396, 0.018, 0.8437], ["O", 0.9032, 0.4617, 0.8623], ["Al", 0.9427, 0.6168, 0.8827], ["Al", 0.6898, 0.1689, 0.8276], ["Al", 0.0967, 0.5184, 0.9322], ["O", 0.0018, 0.8532, 0.9086], ["O", 0.0074, 0.4965, 0.6617], ["O", 0.929, 0.1826, 0.8652], ["O", 0.7246, 0.8476, 0.8564], ["Al", 0.173, 0.1811, 0.6725], ["O", 0.8951, 0.6705, 0.9626], ["Al", 0.7699, 0.4441, 0.6884], ["Al", 0.4916, 0.2484, 0.6842], ["O", 0.3432, 0.4824, 0.803], ["Al", 0.6188, 0.8239, 0.9277], ["O", 0.2257, 0.3397, 0.8586], ["O", 0.8031, 0.1085, 0.9572], ["O", 0.1638, 0.7449, 0.8681], ["O", 0.7822, 0.3351, 0.8107], ["Al", 0.6355, 0.8582, 0.7213], ["N", 0.3495, 0.18, 0.9578], ["O", 0.0389, 0.3909, 0.9032], ["O", 0.5619, 0.7793, 0.9633], ["O", 0.4948, 0.5426, 0.8545], ["O", 0.1315, 0.3153, 0.6596], ["O", 0.6408, 0.2998, 0.66], ["Al", 0.8593, 0.2952, 0.8827], ["O", 0.5061, 0.5681, 0.6626], ["O", 0.2937, 0.6357, 0.7642], ["N", 0.6868, 0.7158, 0.7173], ["Al", 0.9731, 0.3279, 0.6759], ["O", 0.2194, 0.0533, 0.9134], ["O", 0.2591, 0.5806, 0.9532], ["O", 0.0049, 0.5503, 0.782], ["Al", 0.0661, 0.6603, 0.6865], ["Al", 0.1069, 0.0469, 0.8291], ["O", 0.9584, 0.4628, 0.9587], ["O", 0.1032, 0.017, 0.867], ["O", 0.7694, 0.588, 0.6598], ["Al", 0.9079, 0.0404, 0.9403], ["Al", 0.3156, 0.4582, 0.9449], ["O", 0.9304, 0.8823, 0.7065], ["Al", 0.8206, 0.7457, 0.8318], ["O", 0.6532, 0.86, 0.7622], ["O", 0.0695, 0.0196, 0.7652], ["Al", 0.1908, 0.1779, 0.9387], ["Al", 0.6656, 0.1211, 0.9359], ["O", 0.7713, 0.2911, 0.9184], ["O", 0.5132, 0.123, 0.7041], ["Al", 0.5055, 0.1022, 0.7439], ["Al", 0.585, 0.4321, 0.7434], ["O", 0.6659, 0.6741, 0.8077], ["Al", 0.6757, 0.7099, 0.768], ["O", 0.5429, 0.1436, 0.8077]]}, "definitions": "The barrier for holes is the channel's valence edge less the insulator's, and that for electrons is the insulator's conduction edge less the channel's. By our own rule, the glass's valence edge passes over one filled level for every 20 anions, which in oxides usually puts it 0.2 to 0.7 eV under the highest, and with nitrogen can put it further. Its conduction edge passes over up to as many empty levels that are spread over fewer than ten atoms.", "run_times": ["r²SCAN and HSE06 on the channel's crystal (4 atoms): 11 s on 16 vCPUs (Intel Xeon).", "melt, quench and vibrations of the glass with PET-MAD, 6 runs (124 atoms): 2,719 to 2,850 s each on 4 vCPUs (AMD EPYC).", "r²SCAN relaxation of the glass in the DFT code, 6 runs (124 atoms): 124 to 385 s each on 16 vCPUs (AMD EPYC, Intel Xeon).", "levels of the glass in the DFT code, once with HSE06 and twice with dielectric-dependent PBE0, 6 runs (124 atoms): 213 to 291 s each on 16 vCPUs (Intel Xeon).", "melt and quench of the insulator on the channel with PET-MAD, 10 runs (310 atoms): 1,317 to 3,810 s each on 16 vCPUs (AMD EPYC, Intel Xeon).", "r²SCAN relaxation of the stack in the DFT code, 10 runs (400 atoms): 269 to 1,374 s each on 16 vCPUs (AMD EPYC, Intel Xeon)."]}